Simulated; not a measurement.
{"formula": "Ba2InO3F", "space_group": "P4/nmm", "property": "point defect", "of": {"defect": "In on Ba's site", "site": ["Ba", "2c", 0.25, 0.25, 0.3801]}, "method": {"name": "r²SCAN supercell at one k-point, searched from several starting structures in PBEsol, corrected for its size, and set against HSE06's band edges", "program": "VASP 6.6.1, with our DFT code for the band edges and the permittivity, and pydefect 0.10.1 for the correction"}, "notes": ["The remaining notes are on the crystal's structure and ground state.", "The gap in r²SCAN is typically 20 to 30% too narrow, by our tests."], "caution": "Some of these results are doubtful; see the notes after them.", "values": {"host_band_gap_eV": 3.62, "stable_charges": [1, -1], "further_charges_may_be_stable": true, "transition_levels": [{"charges": "+1/-1", "above_valence_band_eV": 2.15, "below_conduction_band_eV": 1.47}], "formation_energy_with_fermi_level_at_valence_band_top_eV": {"+1": -1.01, "0": 1.24, "-1": 3.29}, "formation_energy_with_fermi_level_in_mid_gap_eV": 0.8, "growth_for_these_energies": {"favours_the_defect": "most", "chemical_potentials_from_elements_at_0_K_eV": {"In": 0.0, "Ba": -2.69}, "in_equilibrium_with": ["elemental In", "solid BaF₂ from the Materials Project", "solid BaIn₂O₄ from OQMD"]}, "opposite_growth": {"chemical_potentials_from_elements_at_0_K_eV": {"In": -3.48, "Ba": -4.42}, "in_equilibrium_with": ["O₂ gas at 1000 K and 1 bar", "solid BaF₂ from the Materials Project", "solid BaO from the Materials Project"], "adds_to_formation_energy_eV": 1.75}, "capture_of_a_carrier": {"charge_before": -1, "captures": "hole", "zero_phonon_line_eV": 2.06, "relaxation_energy_eV": 1.25, "mean_phonon_energy_meV": 38, "huang_rhys_factor": 33.2, "classical_barrier_to_nonradiative_capture_eV": 0.13, "emission_peak_if_radiative_eV": 0.8, "emission_width_at_300_K_eV": 0.65}}, "structure": {"origin_choice": 2, "cell": {"a": 4.178, "c": 13.923}, "sites": [["Ba", "2c", 0.25, 0.25, 0.1021], ["Ba", "2c", 0.25, 0.25, 0.3801], ["In", "2c", 0.25, 0.25, 0.7663], ["O", "2c", 0.25, 0.25, 0.9179], ["O", "4f", 0.75, 0.25, 0.2591], ["F", "2c", 0.25, 0.25, 0.5743]], "relaxed_in": "r²SCAN", "starting_structure": "a calculated one from the Materials Project"}, "ground_state": {"method": "r²SCAN", "program": "our DFT code", "energy_above_hull_meV_per_atom": 0, "magnetic_order": "none"}, "notes_on_the_results": {"notes": ["Charges from +1 to −1 were calculated, in a supercell of 112 atoms whose images lie 11.8 Å apart. There, at one mean-value k-point, away from Γ, VASP relaxed 13 defect structures with PBEsol, and then, with r²SCAN, the best at each charge that the defect held. A relaxation stops, often at its first step in the second functional, once it is predicted to gain under 4 meV more in the first or 8 meV in the second, and that gain is counted. One that runs out of steps may have up to 50 meV left. The size correction (after Kumagai and Oba) uses a static permittivity of 15 to 23 by axis. Of two sites it is on the one that is lowest at a charge of +1, by 0.20 eV in PBEsol. Its other charges were started only there, and on another site its levels may differ.", "Aligned by the mean electrostatic potential, HSE06's valence-band top lies 0.61 eV below r²SCAN's, and its conduction-band bottom 0.21 eV above r²SCAN's, whose gap is 2.80 eV with the supercell's settings. Unless it is said below, a deep level stays put while those edges move, so its depth changes by that edge's shift.", "The level (+1/−1) takes more than one electron at once, but there the charge 0 lies 0.09 eV higher, so near that a negative U isn't shown.", "At a charge of +1, it has 1 F at 2.09 Å and 4 O at 2.14 Å, where Ba had 4 O at 2.68 Å and 5 F at 2.70 to 3.02 Å (of which 4 F are now 3.43 Å away), and lies 0.5 Å off the site, and one F atom has moved 1.1 Å towards the defect's site. At a charge of −1, it has 4 O at 2.43 Å, where Ba had 4 O at 2.68 Å and 5 F at 2.70 to 3.02 Å (of which 5 F are now 3.36 to 3.44 Å away), and lies 0.3 Å off the site.", "At a charge of −1 the defect can capture a hole from the valence-band top, which frees 2.06 eV. The atoms then move, by 3.6 amu^½ Å in mass-weighted distance, and give 1.25 eV to phonons, so the emission peaks at 0.80 eV. Of that relaxation, 0.36 eV is the correction for the cell's size, mostly for the ions' polarisation beyond it. The motion and its forces are only those within the cell. By the forces that set off that motion, the phonons' mean energy is 38 meV, and so the Huang–Rhys factor is 33. That makes the band 0.51 eV wide at half its height in the cold, and 0.65 eV at 300 K. The two states' parabolas cross 0.13 eV up, which is the classical barrier to capture without light. Any error in HSE06's gap passes into these energies. This capture is at the level (0/−1), 2.06 eV above the valence-band top and 1.57 eV below the conduction-band bottom. That isn't among the levels above, since the state at a charge of 0 misses being stable by 0.09 eV where it comes nearest. In that state, with one unpaired electron and 54% of the atoms' spin on one In, it has 4 O at 2.22 Å, where Ba had 4 O at 2.68 Å and 5 F at 2.70 to 3.02 Å (of which 5 F are now 3.44 Å away), and lies 0.5 Å off the site. Stiff modes rule the phonons' mean energy, so the Huang–Rhys factor is a lower bound. In our tests in GaN, this method's emission peaks were 0.15 to 0.9 eV too low.", "F₂ and O₂ are taken as no richer than at 1000 K and 1 bar, and all else is at 0 K. With the Fermi level less than 1.01 eV above the valence-band top, or less than 0.33 eV below the conduction-band bottom, its energy is below zero, so it would form until it had pushed the Fermi level back.", "Only the nearest neighbours are listed, so longer bonds may be left out. HSE06 often makes so wide a gap too narrow, by a few tenths of an eV or, in the widest, by over 2 eV, so levels may lie further from one edge or both than is given, and one just inside the true gap may be missed. The edges' error also passes into the formation energies of charged states, and of those with a shallow or localised carrier."], "on_the_method": {"known_error": "This sort of defect wasn't checked systematically, but donors' levels deeper than 0.1 eV were 0.4 eV from measured ones on average, and anion vacancies' 0.6 eV; formation energies were 0.5 eV off for Schottky and Frenkel pairs, nearly all in halides, and a like calculation of neutral oxygen vacancies was 0.8 eV off."}}, "run_times": {"this_property": ["Our DFT code, r²SCAN single point (14 atoms, 36 k-points): 6 s on 4 vCPUs (AMD EPYC).", "Our DFT code, HSE06 single point with band energies (14 atoms, 36 k-points, bands at 1 k-point): 43 s on 16 vCPUs (AMD EPYC).", "Our DFT code, r²SCAN single point with band energies (14 atoms, 147 k-points, bands at 4 k-points): 11 s on 4 vCPUs (AMD EPYC).", "Our DFT code, r²SCAN DFPT Γ-point phonons, permittivity and Born charges with their ground state (14 atoms, 36 k-points, further k-points of its own for the field's response): 23 s on 16 vCPUs (AMD EPYC).", "pydefect, finite-size charge corrections, 13 runs: 2 to 3 s each on 4 vCPUs (AMD EPYC), summing to 32 s.", "Its runs, timed or not, include those on the perfect crystal, and any on an element, but not those behind its hull of competing phases."]}}